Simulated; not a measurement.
{"formula": "Au7GaGe2", "space_group": "Cmmm", "property": "relaxed structure and formation energy", "method": {"name": "r²SCAN", "program": "dft", "known_error": "On alloys and other crystals with few anions or none in our tests, it missed measured formation enthalpies by 0.05 eV per atom and volumes by 1.5% on average. Its competing phases and elements may have used any of our builds. Put on one zero, their energies agreed within 0.13 meV per atom in nine of ten, but about one magnetic run in fifty ended in another state."}, "notes": ["A learned potential took the relaxation's first steps, and DFT finished it. No distortion of lower symmetry was looked for, except any that an order of spins or orbitals brings, so the crystal may be unstable against one.", "The values with spin–orbit coupling rest on a further run, with no atom moved. All the others leave it out.", "The hull is built from a list of measured and predicted phases of these elements, in the same method. Most of those were relaxed by a learned potential and then loosely by DFT, which in a few left the potential's cell as it was.", "In our tests the cohesive energies of 22 transition metals missed by 0.4 eV per atom on average, and a compound carries its elements' errors in proportion.", "The states at the Fermi level are averaged over about 0.1 eV.", "A label such as Au1 counts that element's sites, in the structure's order.", "The formation energy is relative to fcc Au, α-Ga and diamond Ge.", "Our list of phases has no other structure of this formula, so none was compared."], "structure": {"cell": {"a": 7.374, "b": 16.217, "c": 3.263}, "sites": [["Au", "2a", 0, 0, 0], ["Au", "4j", 0, 0.2775, 0.5], ["Au", "8p", 0.1873, 0.3992, 0], ["Ga", "2c", 0.5, 0, 0.5], ["Ge", "4i", 0, 0.1623, 0]], "relaxed_in": "r²SCAN", "before_relaxation": {"source": "a calculated one from the Alexandria database", "space_group": "Cmmm", "cell": {"a": 7.454, "b": 16.373, "c": 3.325}, "sites": [["Au", "2a", 0, 0, 0], ["Au", "4j", 0, 0.2785, 0.5], ["Au", "8p", 0.1881, 0.3993, 0], ["Ga", "2c", 0.5, 0, 0.5], ["Ge", "4i", 0, 0.1635, 0]]}}, "values": {"formation_energy_eV_per_atom": 0.015, "energy_above_hull_meV_per_atom": 61, "cohesive_energy_eV_per_atom": 3.44, "band_gap_eV": 0.0, "states_at_fermi_level_per_eV_per_atom": 0.33, "unenhanced_sommerfeld_coefficient_mJ_per_K2_per_mol_of_atoms": 0.77, "density_g_per_cm3": 13.56, "volume_Å3_per_atom": 19.51, "magnetic_order": "none", "formation_energy_with_spin_orbit_eV_per_atom": 0.012, "band_gap_with_spin_orbit_eV": 0.0, "states_at_fermi_level_with_spin_orbit_per_eV_per_atom": 0.32, "dimensions_of_bonding": 3, "is_polar": false, "nearest_neighbours_Å": {"Au–Ge": 2.48, "Au–Ga": 2.69}, "neighbours": {"Au1": "2 Ge at 2.63 Å and 6 Au (4 at 2.83 and 2 at 3.26 Å)", "Au2": "2 Ge at 2.48 Å (82° apart) and 4 Au at 2.91 Å", "Au3": "1 Ge at 2.51 Å, 2 Ga at 2.69 Å and 7 Au (4 at 2.76 to 2.91 and 3 at 3.26 to 3.27 Å)", "Ga": "8 Au at 2.69 Å [cube]", "Ge": "5 Au (2 at 2.48, 2 at 2.51 and 1 at 2.63 Å)"}, "shortest_distances_of_other_pairs_Å": {"Ga–Ga": 3.26, "Ge–Ge": 3.26}, "lowest_mixture_of_other_formulas": [{"formula": "Au", "share_of_atoms": 0.55}, {"formula": "Au3Ga2", "space_group": "Pnma", "share_of_atoms": 0.25, "formation_energy_eV_per_atom": -0.187, "structure_is_from": "Alexandria"}, {"formula": "Ge", "share_of_atoms": 0.2}], "energy_above_that_mixture_meV_per_atom": 61}, "notes_on_the_results": {"notes": ["No lower state came from starting with parallel spins."]}, "run_times": {"relaxation_and_ground_state": ["The learned potential PET-MAD, first guess at the structure, which DFT may not use (10 atoms): 9 s on 4 vCPUs (AMD EPYC).", "r²SCAN single point, 5 runs (10 atoms): from 16 s (192 k-points, light settings) to 34 s (440 k-points) on 4 vCPUs (AMD EPYC), summing to 1.9 min.", "r²SCAN relaxation (10 atoms, 180 k-points, 7 steps): 13 s on 16 vCPUs (AMD EPYC).", "r²SCAN single point with band energies (10 atoms, 240 k-points, bands at 206 k-points): 14 s on 16 vCPUs (AMD EPYC).", "r²SCAN single point with density of states (10 atoms, 135 k-points, 1,080-point k-mesh for the density of states): 19 s on 16 vCPUs (AMD EPYC).", "r²SCAN+SOC single point with density of states (10 atoms, 135 k-points, 1,080-point k-mesh for the density of states): 50 s on 16 vCPUs (AMD EPYC).", "Together these used 34 vCPU-minutes."]}}